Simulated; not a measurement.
{"formula": "HfTiNi2Sn2", "space_group": "Pm", "property": "Bader charges", "method": {"name": "r²SCAN, with Bader's analysis of the density", "program": "our DFT code", "known_error": "In our tests on over 100 crystals, our DFT code's and VASP's mean charges of an element differed by 0.01 e in the median, and by about 0.3 e at most, in perchlorates, where our DFT code's match a calculation with all the electrons."}, "notes": ["Sites are numbered by element in the order of the structure's list, and are given only where an element's atoms differ by 0.05 e or more.", "A Bader charge is not an oxidation state: in a salt it's usually smaller, and in an alloy it also counts how the atoms share the space.", "Our own script averages the atoms' charges, and gives any maximum of the density on a bond between two like atoms of a non-metal or metalloid to those atoms.", "The values leave out spin–orbit coupling.", "The remaining notes are on the crystal's structure and ground state.", "In an intermetallic compound, boride, carbide or silicide of a transition metal, the gap in r²SCAN can be too wide as well as too narrow."], "values": {"mean_charges_e": {"Hf": 1.59, "Ti": 1.4, "Ni": -1.18, "Sn": -0.31}, "charges_of_unlike_sites_e": {"Ni1": -1.22, "Ni2": -1.17, "Ni3": -1.15, "Ni4": -1.18, "Ni5": -1.19, "Ni6": -1.2, "Ni7": -1.13, "Ni8": -1.21, "Sn1": -0.28, "Sn2": -0.34, "Sn3": -0.25, "Sn4": -0.3, "Sn5": -0.38, "Sn6": -0.29, "Sn7": -0.34, "Sn8": -0.31}, "mean_basin_volumes_Å3": {"Hf": 14.8, "Ti": 11.5, "Ni": 17.2, "Sn": 23.6}}, "structure": {"cell": {"a": 8.479, "b": 4.24, "c": 12.715, "beta": 109.46}, "sites": [["Hf", "1a", 0, 0, 0], ["Hf", "1a", 0.2496, 0, 0.4986], ["Hf", "1a", 0.5015, 0, 0.0013], ["Hf", "1b", 0.1244, 0.5, 0.7485], ["Ti", "1a", 0.7504, 0, 0.5], ["Ti", "1b", 0.3756, 0.5, 0.2512], ["Ti", "1b", 0.6261, 0.5, 0.75], ["Ti", "1b", 0.8757, 0.5, 0.2501], ["Ni", "1a", 0.0573, 0, 0.6217], ["Ni", "1a", 0.3159, 0, 0.1293], ["Ni", "1a", 0.5657, 0, 0.6245], ["Ni", "1a", 0.8144, 0, 0.1296], ["Ni", "1b", 0.1873, 0.5, 0.3717], ["Ni", "1b", 0.441, 0.5, 0.8733], ["Ni", "1b", 0.6864, 0.5, 0.3747], ["Ni", "1b", 0.9331, 0.5, 0.8732], ["Sn", "1a", 0.1254, 0, 0.2498], ["Sn", "1a", 0.38, 0, 0.7487], ["Sn", "1a", 0.6272, 0, 0.2542], ["Sn", "1a", 0.8695, 0, 0.7474], ["Sn", "1b", 0.2518, 0.5, 0.0026], ["Sn", "1b", 0.5052, 0.5, 0.5], ["Sn", "1b", 0.7512, 0.5, 0.0018], ["Sn", "1b", 0.9933, 0.5, 0.4956]], "relaxed_in": "r²SCAN", "starting_structure": "a calculated one from the Open Quantum Materials Database"}, "ground_state": {"method": "r²SCAN", "program": "our DFT code", "energy_above_hull_meV_per_atom": 9, "magnetic_order": "none"}, "run_times": {"this_property": ["Our DFT code, r²SCAN single point with Bader charges (24 atoms, 100 k-points): 79 s on 16 vCPUs (AMD EPYC)."]}}